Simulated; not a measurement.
{"formula": "SrCa6Mg5", "space_group": "Cmmm", "property": "orbital make-up of the electronic states", "method": {"name": "r²SCAN, with Löwdin's projections of the states", "program": "our DFT code", "known_error": "In our tests on 61 crystals, our DFT code and VASP agreed within 0.05 eV on a centre and 1 point on a share nine times in ten, but another choice of orbitals often changes a share by 10 to 60% of itself, and typically moves a centre by 0.1 eV, or by 0.3 for an early metal's d and 0.7 for a metal's p."}, "notes": ["Our DFT code projects the states on free atoms' orbitals, made orthogonal by Löwdin's method, and our own script averages over energy, so counts and shares are approximate.", "Densities of states are of both spins, and are converged to about 5%, except beside narrow peaks and in dips. Those at the Fermi level are averaged over about 0.1 eV, so beside a steep edge they take in its tail.", "The empty d shells of Sr and Ca are projected on for the shares, and not for the counts.", "The d shells of Sr and Ca are wide enough to take in part of the neighbours' states, so their weight at the Fermi level can be too high."], "caution": "Some of these results are doubtful; see the notes after them.", "structure": {"cell": {"a": 5.681, "b": 16.933, "c": 8.453}, "sites": [["Sr", "2a", 0, 0, 0], ["Ca", "4l", 0, 0.5, 0.275], ["Ca", "8n", 0, 0.1742, 0.2658], ["Mg", "2d", 0, 0, 0.5], ["Mg", "4i", 0, 0.3364, 0], ["Mg", "4j", 0, 0.3361, 0.5]], "relaxed_in": "r²SCAN", "starting_structure": "a calculated one from the Alexandria database"}, "values": {"states_at_the_fermi_level_per_eV_per_atom": 0.81, "mean_states_per_eV_per_atom_in_ranges_from_the_fermi_level": {"−1.5 to 0 eV": 0.64, "−0.3 to 0 eV": 0.92, "0 to 0.3 eV": 0.77, "0 to 1.5 eV": 0.88}, "shares_at_the_fermi_level_percent": {"Ca 3d": 50, "Sr 4d": 10, "the rest": 40}, "states_at_the_fermi_level_per_eV_per_atom_of_its_element": {"Sr 4d": 0.95, "Ca 3d": 0.81}}, "ground_state": {"method": "r²SCAN", "program": "our DFT code", "energy_above_hull_meV_per_atom": 56, "magnetic_order": "none"}, "notes_on_the_results": {"notes": ["This analysis names no shell of its elements.", "Within 1.5 eV of the Fermi level the density of states, per eV and atom and averaged over about 0.1 eV, is highest (1.12) at +1.20 eV. Within 1.5 eV of the Fermi level it is lowest (0.42) at the lower end of that range.", "The rest of the states lies in shells that aren't named, such as most elements' outer s, or in no orbital, as between the atoms. At the Fermi level it is so large that the named shells are a poor description. Most metals' empty p shells aren't projected on, so their neighbours' counts and shares take in part of that weight."]}, "run_times": {"this_property": ["Our DFT code, r²SCAN single point with density of states (12 atoms, 245 k-points, 1,152-point k-mesh for the density of states): 25 s on 16 vCPUs (AMD EPYC)."]}}